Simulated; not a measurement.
{"material": "ZrO2 with Ba on 6.25% of the cation sites and compensating vacancies on 3.12% of the O sites, as a (111) film at 0% biaxial strain", "series": ["ZrO2 with n Ba on cation sites and n anion vacancies, in a cell of 32 formula units, as a (111) film at 0% strain: the number n changes", "Fluorite oxides with 2 Ba on cation sites and 2 anion vacancies, in a cell of 32 formula units, as a (111) film at 0% strain: the host changes", "ZrO2 with 2 X on cation sites and 2 anion vacancies, in a cell of 32 formula units, as a (111) film at 0% strain: the element X changes", "ZrO2 with 2 Ba on cation sites and 2 anion vacancies, in a cell of 32 formula units, as a (111) film: the strain changes"], "method": "Plane-wave PAW DFT in our DFT code, with static nuclei, in a neutral periodic cell of 32 formula units, Zr30Ba2O62. Structures were searched with the learned potential PET-MAD, which also proposed the steps, and relaxed on r²SCAN+rVV10's forces at the k-point (¼, ¼, ¼). Values in r²SCAN, PBEsol and LDA are each relaxed again in that functional, on its own lattice, and HSE06's are single points on the r²SCAN+rVV10 structures. Energies, gaps and charges are taken on four k-points that include Γ, after a search for lower electronic states, which also tries spin in the main method, and in the others if the gap is narrow. A gap is between the last filled and the first empty level there, a defect's included. The smooth cutoff is centred at 570 eV, or 510 eV in HSE06. The film is a bulk cell with no surfaces, whose plane is held at this strain from the same composition's stress-free polar phase (positive is tensile). It can stretch and shear out of that plane. The polar phase's long axis is a, its polar and spacer layers alternate along b, and its polar axis is c. Space groups are those of the pure oxides. The starting state was tested for a plateau by relaxing its atoms further, towards 0.001 eV/Å, and then its cell if they moved, and any fall of over 0.5 meV per formula unit was kept. The reversed states and any minimum on a route weren't tested so. The cations are in one fixed quasi-random arrangement. Coordinations are Hoppe's effective ones, with their weighted bond lengths. The dopants' and vacancies' sites aren't searched again in the reversed state, so it can differ in energy. Uniform reversal is a climbing elastic band on which the rows of anions along c are held in step, as is the ions' net shift along a and b. The atoms are otherwise free. A barrier is its top over the starting state. That top wasn't tested for a second unstable direction, so a lower way may lie beside it. The polarisation is half the charge that a reversal moves along c, by Berry phases. Those phases, and the images' and the reversed state's energies, are at (¼, ¼, ¼). The steepest slope is the field along c at which the band's own path would run downhill throughout. Nothing is relaxed in a field, so it only estimates the intrinsic coercive field. Real films switch by nuclei and moving walls, at lower fields. The free path holds no atoms, and its barrier depends on the cell's size. It was searched with PET-MAD, on which its way between the saddles rests. The other methods have only the saddle that is highest in the main one.", "known_errors": ["The checks against measurements give mean differences, for r²SCAN+rVV10 unless another method is named. Our marks were set beforehand. A value's is in brackets, and changes between compositions or stresses have to be within 50% of their size, with 80% going the right way.", "The polarisation by the tetragonal route, against spontaneous ones inferred from Y-doped HfO2 films: 12% off on 3 values (mark 20%). This met our marks.", "That polarisation, against √3 times the remanent one of (111) HfO2 films with Ce, Y or Zr: 2.1 times as large on 5 values (mark 20%); the changes are 46% off; 2 of 2 go the right way. This missed our marks. A remanent value counts only the part of a film that is polar and switches.", "The steepest slope of a uniform reversal's energy against its polarisation, on the route where it's least, against the coercive fields along c of (111) HfO2 films with Ce, Y or Zr: 7.7 times as large on 5 values (mark 50%). This missed our marks. Films switch by nuclei and moving walls.", "Barriers have no measured values. Other dopants weren't checked, nor the effects of vacancies or strain.", "VASP's r²SCAN+rVV10 differs by 4% on 22 barriers (of 74 meV per formula unit on average).", "In undoped crystals, on 24 barriers (of 106 meV per formula unit on average), the differences from the RPA are 5% for r²SCAN+rVV10, 7% for r²SCAN, 5% for PBEsol, 9% for LDA and 12% for HSE06.", "The free path is searched twice, the second time harder, and the lower sound one is kept. ", "Our DFT code warns that the Berry phases' mesh is coarse, but 2×2×4 k-points changed 15 polarisations by 0.3% at most.", "Another quasi-random arrangement of the dopants changed 48 uniform barriers by 11% on average, and 37 meV per formula unit at most."], "starting_state": {"r²SCAN+rVV10": {"a_b_c_A": [5.317, 5.053, 5.141], "volume_per_cation_site_A3": 34.53, "by_element": {"Ba": {"coordination": 6.8, "bond_A": 2.611, "bader_charge_e": 1.54}, "Zr": {"coordination": 6.5, "bond_A": 2.139, "bader_charge_e": 2.68}, "O": {"coordination": 3.2, "bond_A": 2.14, "bader_charge_e": -1.34}}, "mean_anion_shifts_from_fluorite_A": {"tetragonal_along_a": 0.359, "polar_along_c": 0.297, "antipolar_along_c": 0.296}, "mean_stress_in_the_plane_GPa": -0.2}, "gap_eV": {"r²SCAN+rVV10": 4.15, "HSE06": 5.21}}, "uniform_reversal": {"by the tetragonal structure": {"motion": "The threefold oxygens go back through their fluorite sites, and the same layers end polar.", "no_band_to_a_reversed_state": "In r²SCAN+rVV10 the reversed state relaxed to a structure nearer to the tetragonal phase. It ended 0.40 Å rms from the pure tetragonal phase, with 5 atoms over 0.7 Å from its sites, and 24% of the way to the antipolar phase.", "r²SCAN+rVV10": {"tetragonal_minimum": "a distorted one, in which only 27% of the Hf and Zr that could have eight bonds keep them", "anions'_mean_travel_against_the_cations_A": 0.248, "effective_charge_of_an_anion_over_that_travel_e": -1.98, "images": {"charge_switched_uC_per_cm2": [0.0, 5.9, 12.9, 20.3, 30.6, 37.3, 44.0], "energy_meV_per_formula_unit": [0.0, 8.9, 23.5, 32.7, 35.9, 27.8, 16.6], "largest_force_left_eV_per_A": 0.07}}, "top": {"r²SCAN+rVV10": {"a_b_c_A": [5.274, 5.103, 5.153], "angles_deg": [89.4, 90.4, 90.0], "volume_per_cation_site_A3": 34.67, "by_element": {"Ba": {"coordination": 7.9, "bond_A": 2.627, "bader_charge_e": 1.54}, "Zr": {"coordination": 6.3, "bond_A": 2.131, "bader_charge_e": 2.68}, "O": {"coordination": 3.2, "bond_A": 2.135, "bader_charge_e": -1.35}}, "mean_anion_shifts_from_fluorite_A": {"tetragonal_along_a": 0.264, "polar_along_c": 0.12, "antipolar_along_c": 0.116}, "mean_stress_in_the_plane_GPa": -1.6}, "gap_eV": {"r²SCAN+rVV10": 3.99, "HSE06": 5.08}}}, "with the layers changing roles": {"motion": "The spacer layers turn polar as the polar ones turn into spacers. Halfway is the Pbcn structure, or the tetragonal one where the antipolar shift vanishes.", "no_band_to_a_reversed_state": "In r²SCAN+rVV10 the reversed state relaxed to a structure nearer to the tetragonal phase. It ended 0.40 Å rms from the pure tetragonal phase, with 4 atoms over 0.7 Å from its sites, and 38% of the way to the polar phase."}, "across the cation planes": {"motion": "The threefold oxygens go on through a plane of cations, by the Pbcm structure. That moves charge the opposite way to the other two routes.", "barrier_meV_per_formula_unit": {"r²SCAN+rVV10": 112.7, "r²SCAN": 121.5, "PBEsol": 114.7, "LDA": 114.6, "HSE06": 135.8}, "polarisation_uC_per_cm2": {"r²SCAN+rVV10": 59.7, "r²SCAN": 61.6, "PBEsol": 60.3, "LDA": 59.8}, "steepest_slope_as_a_field_there_and_back_MV_per_cm": {"r²SCAN+rVV10": [16.0, 14.2], "r²SCAN": [16.5, 14.6], "PBEsol": [16.5, 14.6], "LDA": [17.3, 15.2]}, "reversed_state's_energy_meV_per_formula_unit": {"r²SCAN+rVV10": 0.1, "r²SCAN": 0.1, "PBEsol": 0.1, "LDA": 0.1}, "r²SCAN+rVV10": {"polarisation_normal_to_the_film_uC_per_cm2": 34.6, "anions'_mean_travel_against_the_cations_A": 0.654, "effective_charge_of_an_anion_over_that_travel_e": -2.03, "images": {"charge_switched_uC_per_cm2": [0.0, 7.7, 17.6, 28.9, 42.0, 56.4, 73.5, 88.9, 101.6, 111.9, 119.5], "energy_meV_per_formula_unit": [0.0, 7.0, 33.7, 71.3, 101.6, 112.6, 100.3, 70.2, 33.7, 6.9, 0.1], "largest_force_left_eV_per_A": 0.06}}, "top": {"r²SCAN+rVV10": {"a_b_c_A": [5.348, 5.0, 5.1], "angles_deg": [91.1, 90.1, 90.2], "volume_per_cation_site_A3": 34.09, "by_element": {"Ba": {"coordination": 7.1, "bond_A": 2.641, "bader_charge_e": 1.53}, "Zr": {"coordination": 6.0, "bond_A": 2.126, "bader_charge_e": 2.66}, "O": {"coordination": 3.0, "bond_A": 2.119, "bader_charge_e": -1.34}}, "mean_anion_shifts_from_fluorite_A": {"tetragonal_along_a": 0.355, "polar_along_c": 0.602, "antipolar_along_c": 0.595}, "mean_stress_in_the_plane_GPa": 0.7}, "gap_eV": {"r²SCAN+rVV10": 3.86, "HSE06": 4.91}}}}, "lowest_free_path_found": {"search": "PET-MAD relaxed 2 paths, towards 1 reversed state. The one that was kept, by its r²SCAN+rVV10 top, began as the route across the cation planes, taken by single rows of oxygen. It has 7 high summits in PET-MAD, of which r²SCAN+rVV10 refined 1.", "barrier_meV_per_formula_unit": {"r²SCAN+rVV10": 22.6, "r²SCAN": 27.6, "PBEsol": 24.5, "LDA": 23.0, "HSE06": 32.6}, "PET-MAD": {"deepest_well_on_the_way_under_both_polar_states_meV_per_formula_unit": 21}, "r²SCAN+rVV10": {"barrier_eV_per_cell": 0.72, "barrier_over_the_lowest_uniform_one": 0.2, "rows_of_oxygen_at_the_top": {"under a fifth of the way": 2, "on their way": 2, "over four fifths of the way": 4}}, "top": {"r²SCAN+rVV10": {"a_b_c_A": [5.307, 5.032, 5.154], "angles_deg": [90.1, 90.0, 90.4], "volume_per_cation_site_A3": 34.41, "by_element": {"Ba": {"coordination": 7.2, "bond_A": 2.637, "bader_charge_e": 1.54}, "Zr": {"coordination": 6.4, "bond_A": 2.142, "bader_charge_e": 2.67}, "O": {"coordination": 3.2, "bond_A": 2.141, "bader_charge_e": -1.34}}, "mean_anion_shifts_from_fluorite_A": {"tetragonal_along_a": 0.342, "polar_along_c": 0.744, "antipolar_along_c": 0.742}, "mean_stress_in_the_plane_GPa": 1.6}, "gap_eV": {"r²SCAN+rVV10": 4.14, "HSE06": 5.24}}}, "changes": {"from": "ZrO2 with Ba on 6.25% of the cation sites and compensating vacancies on 3.12% of the O sites, stress-free", "the barrier to uniform reversal across the cation planes, in meV per formula unit": {"r²SCAN+rVV10": -0.2, "r²SCAN": 0.1, "PBEsol": 0.1, "LDA": 0.7, "HSE06": -0.4, "methods_agree_on_the_sign": "too close to tell"}, "the barrier on the lowest free path found, in meV per formula unit": {"r²SCAN+rVV10": 1.4, "r²SCAN": 1.3, "PBEsol": 1.3, "LDA": 1.6, "HSE06": 1.0, "methods_agree_on_the_sign": "too close to tell"}, "the polarisation that reverses across the cation planes, in μC/cm²": {"r²SCAN+rVV10": -0.1, "r²SCAN": 0.0, "PBEsol": -0.1, "LDA": -0.1, "methods_agree_on_the_sign": "too close to tell"}}, "r²SCAN+rVV10_structure_at_the_top_across_the_cation_planes": {"cell_A": [[10.696, -0.112, -0.089], [0.065, 10.0, -0.089], [0.065, -0.112, 10.198]], "fractional_positions": {"Ba": "0.9936 0.9696 0.9778; 0.2536 0.4691 0.2213", "Zr": "0.0178 0.0085 0.4847; 0.9818 0.2425 0.2495; 0.9806 0.2453 0.7327; 0.0133 0.5249 0.9657; 0.0213 0.5068 0.4736; 0.9938 0.7298 0.2385; 0.9861 0.7389 0.7095; 0.2348 0.0150 0.2253; 0.2323 0.0158 0.7226; 0.2546 0.2358 0.9695; 0.2658 0.2351 0.4927; 0.2328 0.5093 0.7291; 0.2698 0.7469 0.9785; 0.2676 0.7417 0.4784; 0.5129 0.0190 0.9812; 0.5204 0.0113 0.4790; 0.5004 0.2376 0.2377; 0.4882 0.2350 0.7274; 0.5101 0.5185 0.9838; 0.5125 0.5187 0.4819; 0.4848 0.7453 0.2418; 0.4804 0.7489 0.7368; 0.7414 0.0182 0.2205; 0.7354 0.0175 0.7264; 0.7659 0.2451 0.9767; 0.7684 0.2495 0.4827; 0.7368 0.5143 0.2335; 0.7293 0.5133 0.7292; 0.7503 0.7394 0.9860; 0.7612 0.7344 0.4880", "O": "0.1399 0.1909 0.1195; 0.1294 0.1522 0.3590; 0.1216 0.1530 0.6057; 0.1247 0.1488 0.8466; 0.0299 0.4311 0.2599; 0.1929 0.4176 0.4846; 0.0513 0.4325 0.7176; 0.1851 0.4260 0.9403; 0.1142 0.6640 0.0959; 0.1246 0.6571 0.3632; 0.1306 0.6459 0.6029; 0.1182 0.6721 0.8523; 0.0618 0.9198 0.2360; 0.1973 0.9285 0.4787; 0.0613 0.9228 0.7008; 0.2202 0.9340 0.0006; 0.3816 0.1132 0.1091; 0.3739 0.1100 0.3525; 0.3796 0.0992 0.6033; 0.3758 0.1086 0.8543; 0.4343 0.3359 0.4428; 0.3109 0.3248 0.7103; 0.4171 0.3475 0.0208; 0.3875 0.6323 0.0990; 0.3872 0.6124 0.3622; 0.3756 0.6048 0.6082; 0.3715 0.5985 0.8547; 0.3141 0.8369 0.2456; 0.4468 0.8309 0.4788; 0.3042 0.8317 0.7319; 0.4519 0.8339 0.9473; 0.6273 0.1572 0.1068; 0.6289 0.1478 0.3564; 0.6240 0.1563 0.6019; 0.6179 0.1539 0.8575; 0.5534 0.4304 0.2258; 0.6877 0.4303 0.4865; 0.5529 0.4219 0.7245; 0.6856 0.4267 0.9702; 0.6250 0.6536 0.1056; 0.6302 0.6532 0.3547; 0.6239 0.6556 0.6099; 0.6215 0.6528 0.8549; 0.5648 0.9271 0.2242; 0.6958 0.9208 0.4821; 0.5600 0.9289 0.7145; 0.6965 0.9328 0.9802; 0.8682 0.1323 0.1118; 0.8760 0.0915 0.3572; 0.8753 0.1015 0.6048; 0.8583 0.1204 0.8472; 0.7967 0.3303 0.2627; 0.9469 0.3201 0.4795; 0.8035 0.3329 0.7077; 0.9354 0.3427 0.9536; 0.8735 0.6003 0.1045; 0.8693 0.6116 0.3581; 0.8710 0.5986 0.6065; 0.8736 0.6198 0.8579; 0.8279 0.8400 0.1767; 0.9390 0.8234 0.4965; 0.8211 0.8426 0.7615"}}, "run_times": ["tighter r²SCAN+rVV10 relaxations of the phases in our DFT code, 6 runs (94 atoms): 43 to 99 s each on 8 vCPUs (AMD EPYC 9755, Intel Xeon).", "one route's r²SCAN+rVV10 relaxations and elastic bands in our DFT code, with starts and steps from PET-MAD, 3 runs (94 atoms): 254 to 976 s each on 8 vCPUs (AMD EPYC 9755).", "a search for paths with PET-MAD, and its r²SCAN+rVV10 saddles in our DFT code, 2 runs (94 atoms): 499 to 905 s each on 16 vCPUs (AMD EPYC 9755).", "r²SCAN+rVV10 single points in our DFT code, with a search for lower electronic states and Bader charges (94 atoms): 1,408 s on 8 vCPUs (AMD EPYC 9755).", "the phases, bands and saddle relaxed again in r²SCAN, in our DFT code, with steps from PET-MAD (94 atoms): 735 s on 8 vCPUs (AMD EPYC 9755).", "tighter r²SCAN relaxations of the phases in our DFT code (94 atoms): 348 s on 8 vCPUs (AMD EPYC 9755).", "r²SCAN single points in our DFT code, with a search for lower electronic states (94 atoms): 539 s on 8 vCPUs (AMD EPYC 9755).", "the phases, bands and saddle relaxed again in PBEsol, in our DFT code, with steps from PET-MAD (94 atoms): 795 s on 8 vCPUs (AMD EPYC 9755).", "tighter PBEsol relaxations of the phases in our DFT code (94 atoms): 208 s on 8 vCPUs (AMD EPYC 9755).", "PBEsol single points in our DFT code, with a search for lower electronic states (94 atoms): 162 s on 8 vCPUs (AMD EPYC 9755).", "the phases, bands and saddle relaxed again in LDA, in our DFT code, with steps from PET-MAD (94 atoms): 642 s on 8 vCPUs (AMD EPYC 9755).", "tighter LDA relaxations of the phases in our DFT code (94 atoms): 217 s on 8 vCPUs (AMD EPYC 9755).", "LDA single points in our DFT code, with a search for lower electronic states (94 atoms): 158 s on 8 vCPUs (AMD EPYC 9755).", "HSE06 single points in our DFT code, with a search for lower electronic states (94 atoms): 51 s on one H100.", "r²SCAN+rVV10 single points in our DFT code, with a search for lower electronic states and Berry phases (94 atoms): 977 s on 8 vCPUs (AMD EPYC 9755).", "r²SCAN single points in our DFT code, with a search for lower electronic states and Berry phases (94 atoms): 595 s on 8 vCPUs (AMD EPYC 9755).", "PBEsol single points in our DFT code, with a search for lower electronic states and Berry phases (94 atoms): 136 s on 8 vCPUs (AMD EPYC 9755).", "LDA single points in our DFT code, with a search for lower electronic states and Berry phases (94 atoms): 130 s on 8 vCPUs (AMD EPYC 9755)."]}